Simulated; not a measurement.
{"formula": "Sr2TiO(PO4)2", "space_group": "Cc", "property": "point defect", "of": {"defect": "Ti on Sr's site", "site": ["Sr", "4a", 0, 0.3758, 0.5]}, "method": {"name": "DD-RSH-CAM supercell at one k-point, with the atoms held where r²SCAN left them after a search in PBEsol, and corrected for its size", "program": "Our DFT code for the hybrid's energies, with VASP 6.6.1 for the search and the defect's orbitals, our DFT code for the band gap and the permittivities, and pydefect 0.10.1 for the correction", "known_error": "This sort of defect wasn't checked systematically, but donors' levels deeper than 0.1 eV were 0.4 eV from measured ones on average, and anion vacancies' 0.2 eV. Those checks against measurement, and any on this hybrid's levels in the notes, took its energies from VASP, and weren't repeated with our DFT code's, which are used here."}, "notes": ["Each charge's spin was chosen at a k-point that splits degenerate levels, and in PBEsol unless another came close there, so a higher one may be the true one. Only the nearest neighbours are listed, so longer bonds may be left out.", "The remaining notes are on the crystal's structure and ground state.", "In a wide-gap oxide of Ti, V, Nb, Ta, Mo or W, the gap in r²SCAN is typically 0 to 15% below the measured edge of absorption, by our tests."], "caution": "Some of these results are doubtful; see the notes after them.", "structure": {"cell": {"a": 7.376, "b": 15.866, "c": 6.767, "beta": 120.54}, "sites": [["Sr", "4a", -0.0018, 0.0444, -0.0021], ["Sr", "4a", 0, 0.3758, 0.5], ["Ti", "4a", 0.2342, 0.2474, 0.2357], ["P", "4a", -0.0007, 0.1626, 0.5003], ["P", "4a", -0.0006, 0.4236, 0.0001], ["O", "4a", 0.0017, 0.2075, 0.0037], ["O", "4a", 0.11, 0.1068, 0.7135], ["O", "4a", 0.1219, 0.3643, 0.214], ["O", "4a", 0.1563, 0.2224, 0.4769], ["O", "4a", 0.1628, 0.4769, 0.9858], ["O", "4a", 0.3371, 0.0233, 0.5168], ["O", "4a", 0.3433, 0.2771, 0.0221], ["O", "4a", 0.3774, 0.1349, 0.2853], ["O", "4a", 0.3889, 0.3935, 0.7876]], "relaxed_in": "r²SCAN", "starting_structure": "a calculated one from the Materials Project"}, "values": {"host_band_gap_eV": 6.55, "stable_charges": [2, 1, 0], "further_charges_may_be_stable": true, "transition_levels": [{"charges": "+2/+1", "above_valence_band_eV": 2.79, "below_conduction_band_eV": 3.76}, {"charges": "+1/0", "above_valence_band_eV": 5.16, "below_conduction_band_eV": 1.39}]}, "ground_state": {"method": "r²SCAN", "program": "our DFT code", "energy_above_hull_meV_per_atom": 0, "magnetic_order": "none"}, "notes_on_the_results": {"notes": ["Charges from +2 to 0 were calculated, in a supercell of 84 atoms whose images lie 9.8 Å apart. There, at one mean-value k-point, away from Γ, VASP relaxed 14 defect structures with PBEsol, and then, with r²SCAN, the best at each charge that the defect held. A relaxation stops, often at its first step in the second functional, once it is predicted to gain under 4 meV more in the first or 8 meV in the second, and that gain is counted. One that runs out of steps may have up to 50 meV left. The size correction (after Kumagai and Oba) uses a static permittivity of 12 to 22 by axis. Of two sites it is on the one that is lowest in PBEsol at a charge of +2. Its other charges were started only there, and on another site its levels may differ.", "VASP then ran DD-RSH-CAM on three of the defect's structures and on the perfect cell, with the atoms held. Those are the states that were stable in r²SCAN or might become so, with any other spin that lay lowest in PBEsol but that neither of the two could hold, and the hybrid hasn't tested any other charge. The valence-band top is the perfect cell's highest level, moved by r²SCAN's step from its k-point to the true top, and the gap of 6.6 eV is DD-RSH-CAM's by our DFT code. DD-RSH-CAM's share of exact exchange falls from 100% at short range to 29% at long range, which is the inverse of the crystal's electronic permittivity, and is half way between at 0.3 Å. Where a band edge is made of d levels whose shell isn't full, DD-RSH-CAM's gap can be far too wide: by 1 to 3 eV in the monoxides from MnO to NiO (Liu et al., 2020, J. Phys.: Condens. Matter 32, 015502). In our tests it is 0.7 eV too wide in TiO₂, whose shell is empty, and in LiCoO₂, whose cobalt has no moment, it is 6.5 eV where HSE06 gives 4.2. Our DFT code then ran each of VASP's DD-RSH-CAM supercells again, with its own PAW files, starting from VASP's spins, and sought no other spin. The hybrid's energies and forces, the potentials for its size corrections and the perfect cell's levels are all our DFT code's. VASP's runs give only the shapes and heights of the defect's orbitals, which decide whether a state counts, and the atoms' shares of the spin.", "As the Fermi level rises through the gap, the defect's charge goes from +2 to +1, then 0. (+2/+1) lies 2.79 eV above the valence-band top and 3.76 eV below the conduction-band bottom. (+1/0) lies 5.16 eV above the valence-band top and 1.39 eV below the conduction-band bottom. No negative state was found to be stable in the gap.", "Counting from the valence-band top, the study from r²SCAN's energies, in HSE06's gap of 4.5 eV, has (+2/+1) at 2.61 eV; (+1/0) at 3.69 eV. That puts (+2/+1) 1.93 eV and (+1/0) 0.85 eV below HSE06's conduction-band bottom. That study's figures are by VASP.", "At a charge of +2, it has 6 O at 1.97 to 2.12 Å, where Sr had 8 O at 2.52 to 2.73 Å (of which 2 O are now 3.12 to 3.20 Å away), and lies 0.4 Å off the site. At a charge of +1, with one unpaired electron and 99% of the atoms' spin on one Ti, it has 6 O at 2.12 to 2.23 Å, where Sr had 8 O at 2.52 to 2.73 Å (of which 2 O are now 3.11 to 3.15 Å away), and lies 0.4 Å off the site. At a charge of 0, with two unpaired electrons and 98% of the atoms' spin on one Ti, it has 8 O at 2.22 to 2.83 Å, where Sr had 8 O at 2.52 to 2.73 Å, and lies 0.3 Å off the site.", "At a charge of 0, DD-RSH-CAM leaves a force of 1.0 eV/Å, net of any in the perfect cell, on an atom, so that state might gain up to some tenths of an eV by relaxing.", "Where Ti has a partly filled d or f shell, its levels are less sure, since its structures and spins come from semilocal functionals, and a hybrid too can misplace such a shell. No run was made at a negative charge, since the search stops where PBEsol shows no level of the defect's own for more electrons, so such a state isn't ruled out."]}, "run_times": {"this_property": ["Our DFT code, r²SCAN DFPT permittivity and Born charges with their ground state (28 atoms, 36 k-points, further k-points of its own for the field's response): 57 s on 16 vCPUs (Intel Xeon).", "Our DFT code, RPA@r²SCAN dielectric matrix at one q-point with its ground state (28 atoms, 3 k-points, 1,423 empty bands, 150 eV screening cutoff): 37 s on 16 vCPUs (AMD EPYC).", "Our DFT code, DD-RSH-CAM single point (28 atoms, 20 k-points): 2.5 min on 16 vCPUs (Intel Xeon).", "Our DFT code, DD-RSH-CAM's screened stand-in single point with band energies (28 atoms, 20 k-points, bands at 1 k-point): 2.6 min on 16 vCPUs (Intel Xeon).", "Our DFT code, r²SCAN single point (28 atoms, 36 k-points): 34 s on 4 vCPUs (Intel Xeon).", "Our DFT code, r²SCAN single point (28 atoms, 120 k-points): 10 s on 16 vCPUs (AMD EPYC).", "Our DFT code, HSE06 single point with band energies (28 atoms, 20 k-points, bands at 1 k-point): 56 s on 16 vCPUs (AMD EPYC).", "Our DFT code, r²SCAN single point with band energies (28 atoms, 60 k-points, bands at 4 k-points): 17 s on 16 vCPUs (Intel Xeon).", "Our DFT code, r²SCAN DFPT Γ-point phonons, permittivity and Born charges with their ground state (28 atoms, 36 k-points, further k-points of its own for the field's response): 4.5 min on 16 vCPUs (Intel Xeon).", "pydefect, finite-size charge corrections, 13 runs: 2 to 3 s each on 4 vCPUs (AMD EPYC), summing to 34 s.", "Our DFT code, DD-RSH-CAM single point of a supercell, 4 runs (84 atoms, 1 k-point): from 2.8 min to 37 min (spin-polarised) on 4 vCPUs (Intel Xeon), summing to 78 min.", "Its runs, timed or not, include those on the perfect crystal, and the semilocal search for the defect's structures."]}}